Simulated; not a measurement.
{"series": "Capture at the (+1/0) level of interstitials in crystalline InGaZnO₄, with Ga and Zn ordered in rows", "what_changes": "the atom that is put in", "about": "These values are gathered from the members' own records, and the series may have further members that aren't given here. A pair of members is compared in the methods that have both. The methods disagree on it if two put it in opposite orders, each by more than any stated margin, and it's otherwise too close to tell if one is within that margin. Signs are counted likewise. A percentage is null where the mean size is within the margin. Agreement between methods doesn't show that they're right.", "quantities": [{"quantity": "the level above the valence band, in eV", "methods_and_checks": ["DFT, in supercells of 120 to 224 sites, with the screened hybrid HSE06, r²SCAN with 1/ε∞ of exact exchange (DD-r²SCAN), the middle-range hybrid HISS and plain r²SCAN. Each has its own band edges and its own curves, along the line between the two charges' minima. A small v is a vacancy. HSE06's levels passed their lab check, missing 55 measured ones, mostly in Si, Ge and GaN, by 0.13 eV on average (10% of the gap), while HISS's and r²SCAN's failed it. HSE06's differences within a host missed by 0.14 eV, nearly their own mean size, its only three in oxides were about 0.4 eV too shallow, and no gate oxide or silicon nitride was checked."], "members": [{"member": "N_i", "note": "+1 is never the stable charge. Its own record has further notes.", "HSE06": 1.84, "DD-r²SCAN": 2.44, "HISS": 2.36, "r²SCAN": 0.94}, {"member": "O_i", "note": "It's outside the gap in r²SCAN.", "HSE06": 0.76, "DD-r²SCAN": 1.28, "HISS": 1.22, "r²SCAN": -0.13}, {"member": "F_i", "note": "Its own record has further notes. It's outside the gap in r²SCAN. The search for starts, in HSE06 or r²SCAN, met a state well under its own lowest F_i(+1), at this charge or another, in which the host had rearranged further or another defect had formed. That state wasn't taken as a start.", "HSE06": 0.47}], "agreement": {"margin": 0.03, "all methods": {"on_each_member's_sign": {"agree": 1, "disagree": 1}, "on_each_pair's_order": {"agree": 1, "disagree": 0}}, "DD-r²SCAN against HSE06": {"on_each_member's_sign": {"agree": 2, "disagree": 0}, "on_each_pair's_order": {"agree": 1, "disagree": 0}, "mean_difference": 0.56, "mean_absolute_difference_as_percent_of_the_mean_size": 43.1, "mean_absolute_difference_in_changes_between_members_as_percent_of_their_mean_size": 7.4}, "HISS against HSE06": {"on_each_member's_sign": {"agree": 2, "disagree": 0}, "on_each_pair's_order": {"agree": 1, "disagree": 0}, "mean_difference": 0.49, "mean_absolute_difference_as_percent_of_the_mean_size": 37.7, "mean_absolute_difference_in_changes_between_members_as_percent_of_their_mean_size": 5.6}, "r²SCAN against HSE06": {"on_each_member's_sign": {"agree": 1, "disagree": 1}, "on_each_pair's_order": {"agree": 1, "disagree": 0}, "mean_difference": -0.895, "mean_absolute_difference_as_percent_of_the_mean_size": 68.8, "mean_absolute_difference_in_changes_between_members_as_percent_of_their_mean_size": 0.9}}}, {"quantity": "the mean of the two charges' relaxation energies, in eV", "methods_and_checks": ["DFT, in supercells of 120 to 224 sites, with the screened hybrid HSE06, r²SCAN with 1/ε∞ of exact exchange (DD-r²SCAN), the middle-range hybrid HISS and plain r²SCAN. Each has its own band edges and its own curves, along the line between the two charges' minima. A small v is a vacancy. These missed their lab check: 20 in HSE06, mostly in GaN, were too large by 0.17 eV on average (53% of their mean), as an offset and not a factor, though changes within a host were good to 28%."], "members": [{"member": "N_i", "note": "+1 is never the stable charge. Its own record has further notes.", "HSE06": 1.34, "DD-r²SCAN": 1.45, "HISS": 1.53, "r²SCAN": 1.12}, {"member": "O_i", "note": "HSE06's, DD-r²SCAN's and r²SCAN's rest on an extended curve.", "HSE06": 1.35, "DD-r²SCAN": 1.46, "HISS": 1.54}, {"member": "F_i", "note": "Its own record has further notes. HSE06's rests on an extended curve.", "HSE06": 1.25}]}, {"quantity": "the classical barrier to capturing an electron, in eV, where the level is in the gap and the curves give one under 2.5", "methods_and_checks": ["DFT, in supercells of 120 to 224 sites, with the screened hybrid HSE06, r²SCAN with 1/ε∞ of exact exchange (DD-r²SCAN), the middle-range hybrid HISS and plain r²SCAN. Each has its own band edges and its own curves, along the line between the two charges' minima. A small v is a vacancy. These missed their lab check: half of 16 in HSE06 were 0.12 to 2.3 eV where the measured activation energy is under 0.09, so a high one doesn't show that the real capture is slow."], "members": [{"member": "N_i", "note": "+1 is never the stable charge. Its own record has further notes. DD-r²SCAN's rests on an extended curve.", "HSE06": 0.01, "DD-r²SCAN": 0.0, "HISS": 0.0, "r²SCAN": 0.03}, {"member": "O_i", "HSE06": 0.09}, {"member": "F_i", "note": "Its own record has further notes. HSE06's rests on an extended curve."}]}, {"quantity": "the classical barrier to capturing a hole, in eV, where the level is in the gap and the curves give one under 2.5", "methods_and_checks": ["DFT, in supercells of 120 to 224 sites, with the screened hybrid HSE06, r²SCAN with 1/ε∞ of exact exchange (DD-r²SCAN), the middle-range hybrid HISS and plain r²SCAN. Each has its own band edges and its own curves, along the line between the two charges' minima. A small v is a vacancy. These missed their lab check: half of 16 in HSE06 were 0.12 to 2.3 eV where the measured activation energy is under 0.09, so a high one doesn't show that the real capture is slow."], "members": [{"member": "N_i", "note": "+1 is never the stable charge. Its own record has further notes. DD-r²SCAN's rests on an extended curve.", "HSE06": 0.09, "r²SCAN": 0.0}, {"member": "O_i", "note": "HSE06's and DD-r²SCAN's rest on an extended curve.", "HSE06": 0.05, "DD-r²SCAN": 0.0, "HISS": 0.01}, {"member": "F_i", "note": "Its own record has further notes."}]}]}